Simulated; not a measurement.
{"formula": "La2PdAl10", "space_group": "I4/mmm", "property": "optical response and colour of a metal", "method": {"name": "r²SCAN", "program": "dft", "known_error": "In our tests on 21 metals, its reflectance near 633 nm missed the measured one by 4 percentage points in the median, but by 19 to 28 in copper, TiN and AuAl₂, and in an earlier test by 38 in VN."}, "notes": ["The spectrum is that of independent particles, without local fields or spin–orbit coupling. The free electrons' damping isn't calculated, but taken as 0.1 eV. The transitions between bands are smeared by 0.1 eV, and their lifetimes, which would smooth peaks and dips, are left out.", "A reflectance is a flat surface's at normal incidence, and the colour is that of its mirror reflection in daylight. They and ε are means over polarisations. The film is free-standing and has that mean ε, and the sunlight is AM1.5G. The sphere is far smaller than the wavelength, and a value for a range is a mean over photon energy. The dip is the lowest clear local minimum from 390 to 750 nm, and its place is only rough.", "r²SCAN misplaces the f levels of La, so the transitions from or to them are unreliable.", "The lowest plasmon is taken as the first energy at which ε₁ rises through zero with an ε₂ under 2, or under 5 if that zero is sharp. The strongest peak of energy loss can lie far higher. Over 8 eV ε₁ often grazes zero, so the plasmon can be many eV wide, and another zero could have counted. Its energy hasn't been tested against measurement."], "values": {"unscreened_plasma_energy_of_free_electrons_eV": 3.39, "least_unscreened_plasma_energy_over_polarisations_eV": 2.02, "polarisation_of_plasmon_and_onset": "across c", "lowest_plasmon_eV": 14.19, "interband_onset_eV": null, "reflectance_percent": {"450 nm": 59, "550 nm": 60, "633 nm": 62, "650 nm": 62}, "permittivity_at_633_nm": {"ε1": -3.8, "ε2": 29}, "dip_in_reflectance": {"wavelength_nm": 460, "reflectance_percent": 58}, "interband_ε2": {"0.5 eV": 61, "0.75 eV": 49, "1 eV": 39, "1.25 eV": 33, "1.5 eV": 35, "2 eV": 28, "3 eV": 20, "5 eV": 7.3}, "plasmonic_quality_−ε1/ε2_at_633_nm": 0.13, "colour_CIELAB": {"L*": 82, "a*": 1, "b*": 1, "C*": 2}, "sunlight_absorbed_by_an_opaque_piece_percent": 38, "daylight_through_a_10_nm_film_percent": 17, "width_of_hyperbolic_range_eV": 0.0, "absorption_of_a_small_sphere_in_water_um2_per_um3": {"400 to 700 nm": 11, "700 to 1350 nm": 3.8}, "mean_interband_ε2_from_800_to_2500_nm": 42}, "structure": {"cell": {"a": 4.374, "c": 27.466}, "sites": [["La", "4e", 0, 0, 0.1462], ["Pd", "2a", 0, 0, 0], ["Al", "4d", 0, 0.5, 0.25], ["Al", "4e", 0, 0, 0.3037], ["Al", "4e", 0, 0, 0.3954], ["Al", "8g", 0, 0.5, 0.0496]], "relaxed_in": "r²SCAN", "starting_structure": "a guess, made by putting other elements into another crystal's structure, and relaxing or resizing it with learned potentials"}, "ground_state": {"method": "r²SCAN", "program": "dft", "energy_above_hull_meV_per_atom": 0, "magnetic_order": "none"}, "notes_on_the_results": {"notes": ["The free electrons' plasma energy is 3.39 eV (3.9 across c and 2.0 along c). The plasmon is given for light polarised across c, where the crystal conducts best. That polarisation's ε₁ first rises through zero at 1.34 eV, but with an ε₂ of 31 that is too damped to count as a plasmon. The lowest zero that is sharp, or has little loss, is the plasmon at 14.19 eV.", "For light polarised across c, the ε₂ of the transitions between bands is already over 1 at 0.3 eV, the lowest energy that is looked at, so no onset is given. A clear window, in which it stays under 1 just above the plasmon, is looked for only where the plasmon lies under 5 eV.", "At 633 nm, depending on the polarisation, it reflects 60% across c and 64% along c, a contrast of 4 points.", "The absorption of a small sphere of it in water has no strong, clear peak between 0.5 and 5 eV, but rises to 68 μm² per μm³ by 5 eV. The sphere's plasmon needs ε₁ near −3.5 and a small ε₂.", "From 0.3 eV, the lowest energy that is looked at, to 1.34 eV, ε₁ is negative for one polarisation and positive for another, and that is the widest of several such stretches. But to count as hyperbolic it has to be larger in size than ε₂ in both, and no such range is 0.05 eV wide. Within that stretch it comes nearest at 0.38 eV, where ε is −79 + 98i across c and 35 + 72i along c."]}, "run_times": {"this_property": ["r²SCAN single point with independent-particle optics (13 atoms, 256 k-points, 105 empty bands, k·p interpolation between the k-points): 17 min on 4 vCPUs (AMD EPYC)."]}}